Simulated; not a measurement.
{"formula": "V2FeCo", "space_group": "P4/mmm", "property": "magnetocrystalline anisotropy and orbital moments", "method": {"name": "r²SCAN with spin–orbit coupling, in the projected form, by second variation, summed by tetrahedra, without the spins' canting", "program": "dft", "known_error": "On 20 ferromagnetic metals in our tests, given their measured structures and orders, it had the measured easy direction for 16 and the anisotropy constant within a factor of two for 10, but another order can reverse its sign. r²SCAN has no unique form for spins that can tilt. On 60 random magnets with small cells, in the DFT code but with smearing, older PAW data and coarser k-meshes, the spin–orbit part in its multicollinear form, which we trust less, differed from the projected form's by a median of 21%, and had the other sign for 6."}, "notes": ["These values belong to the calculated collinear order, which may well not be the real one, and another order would have others.", "In the calculated order, spins are opposed in all of the Fe–V pairs at 2.51 Å and in all of the Co–Fe pairs at 2.88 Å. The real crystal's pattern can be another.", "The anisotropy is for 0 K, and includes the dipolar energy. We haven't tested the orbital moments against measurements.", "The remaining notes are on the crystal's structure and ground state.", "r²SCAN puts the magnetic metals Cr, Fe and Co too low in energy beside many of their compounds, so one that has been made can seem unstable, most of all where that element is among its competing phases.", "r²SCAN can give a metal moments that are too large, or that the real one lacks, and can choose the wrong order."], "structure": {"cell": {"a": 4.069, "c": 2.931}, "sites": [["V", "2e", 0, 0.5, 0.5], ["Fe", "1a", 0, 0, 0], ["Co", "1c", 0.5, 0.5, 0]], "relaxed_in": "r²SCAN", "starting_structure": "a calculated one from the Alexandria database"}, "values": {"anisotropy_constant_MJ_per_m3": -0.41, "anisotropy_energy_meV_per_magnetic_atom": -0.031, "easy_plane_at_right_angles_to": "c", "direction_is_clear_of_the_k_point_error": true, "field_that_turns_it_out_of_the_plane_T": 3.5, "spin_magnetisation_T": 0.29, "orbital_moments_μB": {"spins along c": {"V": -0.008, "Fe": 0.033, "Co": 0.044}, "spins along a": {"V": -0.008, "Fe": 0.034, "Co": 0.042}}}, "ground_state": {"method": "r²SCAN", "program": "dft", "energy_above_hull_meV_per_atom": 94, "magnetic_order": "ferrimagnetic"}, "notes_on_the_results": {"notes": ["Spin–orbit coupling is added to the collinear state by second variation. In r²SCAN the spin moments within atomic spheres are V 0.77, Fe −2.07, Co 1.45 μB. The magnetic atoms are taken to be those of V, Fe and Co.", "The spins lie in the plane at right angles to c. Along c they cost 0.0309 meV per magnetic atom more, so K = −0.41 MJ/m³, to within about 0.01 from the k-points and how they are summed.", "In meV per magnetic atom, the energy along a less that along c is made of −0.041 from spin–orbit coupling in second variation with smearing, −0.002 from removing the smearing and +0.011 from the dipolar fields between the atoms (without a sample's shape). Half the change in each element's spin–orbit energy is V −0.014, Fe −0.017, Co −0.009. That splits what two elements cause together equally between them, and would add up to the first part if second order were exact.", "Orbital moments are means over a site's atoms, projected on orthogonalised (Löwdin) atomic orbitals, in second variation, and positive where parallel to the atom's spin.", "As a magnet it has no easy axis, and so no magnetic hardness.", "The dipolar part is summed over the spin density of the run without spin–orbit coupling. It leaves out each atom's field on itself, taking an atom to be all the points that lie nearest to it. With touching spheres as the atoms, it would be +0.010 meV per magnetic atom, in place of +0.011.", "In its projected form, r²SCAN sees the spin density only along the direction that is being tested, so a tilt of the spins away from that direction has no exchange field. Symmetry lets the spins cant when they lie along some of these directions. The projected form leaves out the energy of that canting, which can exceed the whole anisotropy, and reverse its sign.", "The finest k-mesh has 4,096 points. The directions' energies are summed on it by tetrahedra, which have no smearing but converge more slowly with the k-mesh. The density, the spin and orbital moments and the elements' shares have a Gaussian smearing of 0.1 eV. The PAW data and the cutoff, of 561 eV, are the defaults of the DFT code.", "The remaining notes are on the crystal's structure and ground state.", "The crystal's relaxation began in space group I4/mmm with 8 atoms in the primitive cell, and ended within 0.03 Å of the higher symmetry of space group P4/mmm."]}, "run_times": {"this_property": ["r²SCAN single point (8 atoms, 8×8×8 k-mesh, spin-polarised): 22 s on 4 vCPUs (Intel Xeon).", "NumPy and SciPy, dipolar sum over the spin density: 3 s on 4 vCPUs (Intel Xeon).", "r²SCAN single point with force-theorem magnetic anisotropy, continued from the converged state (8 atoms, 8×8×8 k-mesh, 16×16×16 k-mesh for the non-self-consistent bands, spin-polarised): 5.3 min on 4 vCPUs (Intel Xeon).", "Together these used 23 vCPU-minutes."]}}